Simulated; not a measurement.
{"kind": "the pinning of a ferroelectric domain wall by a point defect", "material": "ZnO", "phase": "wurtzite (P6₃mc), whose non-polar parent has flat hexagonal layers. That phase is assumed, and needn't be the stable one, nor switch in practice", "condition": "on its own relaxed lattice", "wall": "180° wall on (21-30), an IDB* with a kink every 2½ cells, whose step moves those kinks", "defect": "Y in place of Zn, with a charge of +1", "site": "at (0.333, 0.667, 0) of the non-polar parent's cell", "method": "Plane-wave PAW DFT at 0 K, with no applied field and no zero-point energy, in our DFT code, whose builds are named with the runs below. The main method is r²SCAN+rVV10, on whose forces the structures were relaxed. The periodic cell has 216 sites and two walls, and is 29 Å long. Its vectors are held at the clean cell's, midway through a step. The defect repeats every 8.5 Å along the wall, one to 89 Å², and every energy is for that area. A uniform background balances its charge, with no correction. Its images make a charged sheet, whose field can attract a wall that is more polarisable than a domain. One wall was put at 8 places, 1.1 Å apart. At each, the defect began on its own site, wherever the switching had carried that, and its diffusion wasn't searched. Deep in a domain the defect lies 8.8 Å or more from either wall. Each time DFT relaxed it, the learned potential PET-MAD then relaxed 11 shaken copies, and DFT tried the lowest other forms that it found, and those from the wall's other places, if any. A wall's stated distance leaves out any slide or lean of under a fifth of a step. At its lowest place, the host's moves and any empty site count from a clean cell whose wall lies only about there, which can shift them by 0.1 Å or more. A climbing elastic band joins each place to the next. It began on the clean wall's path, and on another too where PET-MAD found a lower one from other orders of the moving rows. The values in r²SCAN, PBEsol, LDA and HSE06 are single points on the main method's structures, stretched to each one's own lattice, which tend to agree better than separate relaxations would. Our DFT code's energies are on a shifted 2×2×1 k-mesh, at a cutoff of 540 eV (510 in HSE06). Its search for lower electronic states was on for each of those points, which were closed shells, without spin.", "numerical_checks": "For 55 cases in AlN, GaN and ZnO, a cell of 1.5 or 2 times the area, with longer columns, changed 54 bindings by 0.012 eV on average (7% of their mean size, and 0.15 eV at most, though some under 0.04 eV rose by half or more), and one by 0.22 eV, or 46% (GaN's N vacancy with a charge of +3, which took another form in the wider cell). But the barrier through the defect, less the clean wall's, fell in 46 of the 47 that have one, on average by about 100% of its mean size, and in nine enough to change its sign. For three defects in PbTiO₃, at 2.25 times the area, those two changes were 27% and 87%. For six at HfO₂'s Pbca wall, at twice the area, they were 7% and 104%, and for a charged vacancy the second changed sign. At another of HfO₂'s (010) walls three bindings fell by 8 to 38%, most for a charged vacancy that had held the wall partway through a step. So barriers, and such bindings, hold only for the cell that is named. Other walls of fluorites, and the niobates, hadn't been compared so. In 16 cases VASP's bindings on the same structures differed by 4% on average. Three times as many shaken copies changed none of 15 defects in AlN, HfO₂ and PbTiO₃ by over 1 meV, but shakes can miss a lower form altogether. Only fluorites can have had such starts, and the method says if they did. ", "series": ["The 180° wall on (21-30), an IDB* with a kink every 2½ cells, whose step moves those kinks, in ZnO, on its own relaxed lattice, with a defect at (0.333, 0.667, 0) of the non-polar parent's cell, in a supercell of 216 sites, changing the defect"], "lab_check": "No measured barrier or binding energy was found, nor any directly measured wall energy, so those are unchecked. The main method met five of six marks on walls' structure and gap, which were set beforehand. At GaN's (10-10) wall one domain's Ga layers lie 7.5 pm along c from the other's N layers, against a measured 8 ± 1 (7% less), and the wall expands by 4.7 pm, against 0 ± 4, which is the miss (1.7% of the planes' spacing; Labat et al., doi:10.1021/acsnano.5b03857). That plane is lower than (11-20), as is seen. The gap there is unchanged within 0.4%, where luminescence suggests a fall of 0.55% (arXiv:1607.04036). That met its mark only barely, so small changes of a gap shouldn't be trusted. In GaN with 31% Sc, the steps between facing columns are 2% larger for the metals, and 15% smaller for N, than those imaged in a film that its authors modelled at that share (arXiv:2312.08645).", "frame": "The wall lies in the xy plane, with the domain A above it and B below, and a step moves it upwards, so that B grows. From the non-polar parent, A's cations are shifted against its anions towards +x, and B's towards −x, and at a 90° wall both towards +z as well. A row is a line of atoms along x.", "meanings": "The binding energy is how far the lowest of the wall's places lies below the defect deep in the domain that it prefers. It's about zero or negative for a defect that repels the wall. The highest climb is the largest rise from any place to a later one as the wall passes, where steps beyond those calculated are taken to have the clean barrier.", "binding_energy_eV": {"r²SCAN+rVV10": 0.152, "r²SCAN": 0.135, "PBEsol": 0.13, "LDA": 0.149, "HSE06": 0.112}, "energy_deep_in_B_less_that_deep_in_A_eV": {"r²SCAN+rVV10": 0.0, "r²SCAN": 0.0, "PBEsol": 0.0, "LDA": 0.0, "HSE06": -0.001}, "clean_wall's_barrier_eV": {"r²SCAN+rVV10": 0.491, "r²SCAN": 0.486, "PBEsol": 0.482, "LDA": 0.524, "HSE06": 0.486}, "barrier_of_the_step_through_the_defect_upwards_and_downwards_eV": {"r²SCAN+rVV10": [0.217, 0.22], "r²SCAN": [0.213, 0.217], "PBEsol": [0.213, 0.215], "LDA": [0.242, 0.244], "HSE06": [0.211, 0.215]}, "highest_climb_to_pass_the_defect_upwards_and_downwards_eV": {"r²SCAN+rVV10": [0.644, 0.644], "r²SCAN": [0.621, 0.621], "PBEsol": [0.612, 0.612], "LDA": [0.674, 0.674], "HSE06": [0.599, 0.599]}, "agreement": "The methods agree on the sign of the defect's binding energy to the wall, and span 26% of the largest value. The methods agree on the sign of the barrier of the step through the defect, as the mean of its two directions, less the clean wall's, and span 5% of the largest value. The methods agree on the sign of the highest climb to pass the defect, in the harder direction, less the clean wall's barrier, and span 25% of the largest value.", "as_the_wall_passes": {"states": ["defect deep in A", "wall 3.5 Å below the defect", "top of band 1", "wall 2.5 Å below the defect", "top of band 2", "wall 1.4 Å below the defect", "top of band 3", "wall 0.3 Å below the defect", "top of band 4", "wall 0.7 Å above the defect", "top of band 5", "wall 1.8 Å above the defect", "top of band 6", "wall 2.8 Å above the defect", "top of band 7", "wall 3.9 Å above the defect", "defect deep in B"], "energies_eV": {"r²SCAN+rVV10": [0.0, 0.009, 0.481, 0.004, 0.386, -0.124, 0.355, -0.149, 0.068, -0.153, 0.348, -0.029, 0.484, 0.0, 0.471, 0.003, 0.0], "r²SCAN": [0.0, 0.007, 0.476, 0.003, 0.388, -0.11, 0.366, -0.132, 0.082, -0.135, 0.354, -0.027, 0.48, 0.0, 0.466, 0.001, 0.0], "PBEsol": [0.0, 0.005, 0.47, 0.001, 0.382, -0.106, 0.365, -0.128, 0.085, -0.13, 0.351, -0.027, 0.473, -0.002, 0.461, -0.001, 0.0], "LDA": [0.0, 0.006, 0.512, 0.006, 0.418, -0.125, 0.387, -0.147, 0.095, -0.149, 0.384, -0.023, 0.52, 0.003, 0.503, 0.001, 0.0], "HSE06": [0.0, 0.006, 0.482, 0.004, 0.393, -0.095, 0.387, -0.11, 0.102, -0.113, 0.37, -0.021, 0.486, 0.001, 0.47, 0.0, -0.001]}}, "in_r²SCAN+rVV10": {"clean_wall_energy_mJ_per_m2": 209, "single_domain": {"lattice_Å": {"a": 3.226, "c": 5.195}, "change_of_polarisation_as_the_wall_passes_by_Berry_phases_µC_per_cm2": 170.3}, "deep_in_A": {"Y in place of Zn": {"distances_to_the_nearest_counter_ions_Å": [2.13, 2.13, 2.13, 2.16, 2.93], "Bader_charge": 2.16}, "furthest_move_of_a_host_atom": "O, by 0.23 Å"}, "deep_in_B": {"Y in place of Zn": {"distances_to_the_nearest_counter_ions_Å": [2.13, 2.13, 2.13, 2.16, 2.93], "Bader_charge": 2.16}, "furthest_move_of_a_host_atom": "O, by 0.22 Å"}, "at_the_lowest_of_the_wall's_places": {"Y in place of Zn": {"distances_to_the_nearest_counter_ions_Å": [2.12, 2.13, 2.14, 2.25, 2.53], "Bader_charge": 2.17}, "furthest_move_of_a_host_atom": "O, by 0.33 Å"}}, "from_the_last_filled_level_to_the_first_empty_one_on_the_k-mesh_deep_in_A_deep_in_B_and_at_the_lowest_place_eV": {"about": "The charged sheet bends the bands across this cell, which can narrow these by 1 eV or more, and in a squat cell its images can widen them. So they're neither the crystal's gap nor a lone defect's level.", "r²SCAN+rVV10": [1.87, 1.87, 1.82], "HSE06": [3.05, 3.05, 2.99], "with_the_walls_and_no_defect": {"r²SCAN+rVV10": 2.1, "HSE06": 3.34}}, "structure_in_r²SCAN+rVV10": {"about": "The atoms within 3.9 Å of the defect at the lowest of the wall's places, in Å from it.", "atoms": ["Y 0.000 0.000 0.000", "O 0.309 2.062 0.376", "O 0.331 -0.656 -2.003", "O -0.272 -1.351 1.636", "O -2.247 0.003 -0.032", "O 2.528 -0.014 -0.002", "Zn -2.308 -1.272 1.509", "Zn 2.329 -0.638 -1.914", "Zn 2.394 1.945 0.366", "Zn -0.379 -2.470 -2.245", "Zn -0.367 3.157 -1.095", "Zn 0.300 -3.155 1.176", "Zn -0.375 0.642 -3.313", "Zn 0.361 2.476 2.308", "Zn 0.341 -0.650 3.372", "Zn -2.954 1.797 0.307", "Zn 2.869 -1.293 1.534", "Zn -2.976 -0.606 -1.774", "O 0.248 -3.564 -0.748", "O 0.263 2.439 -2.817", "O -0.295 1.188 3.586"]}, "run_times": ["r²SCAN+rVV10 relaxation of the unit cell in our DFT code, with starts or steps proposed by the learned potential PET-MAD, and its Berry phases (4 atoms): 22 s on 8 vCPUs (AMD EPYC).", "r²SCAN+rVV10 relaxations and elastic bands of a clean wall in our DFT code, with starts or steps proposed by the learned potential PET-MAD (108 atoms): 1,025 s on 8 vCPUs (AMD EPYC).", "r²SCAN+rVV10 single points in our DFT code, with a search for lower electronic states (108 atoms): 145 s on 8 vCPUs (AMD EPYC).", "r²SCAN+rVV10 relaxations and elastic bands of the clean wall in the defect's cell, in our DFT code, with starts or steps proposed by the learned potential PET-MAD (216 atoms): 2,469 s on 32 vCPUs (AMD EPYC).", "r²SCAN+rVV10 relaxations of the defect with the wall at one place, in our DFT code, with starts or steps proposed by the learned potential PET-MAD, 10 runs (216 atoms): 142 to 445 s each on 16 vCPUs (AMD EPYC, Intel Xeon).", "r²SCAN+rVV10 relaxations in our DFT code, where the defect's forms at the wall's places differed, from each other's (216 atoms): 745 s on 16 vCPUs (Intel Xeon).", "r²SCAN+rVV10 elastic bands of one step of the wall, in our DFT code, with starts or steps proposed by the learned potential PET-MAD, 7 runs (216 atoms): 998 to 3,184 s each on 16 vCPUs (AMD EPYC, Intel Xeon).", "r²SCAN+rVV10 single points in our DFT code, with a search for lower electronic states, 2 runs (216 atoms): 410 to 9,006 s each on 16 vCPUs (AMD EPYC, Intel Xeon).", "r²SCAN relaxation of the unit cell in our DFT code, with starts or steps proposed by the learned potential PET-MAD, and its Berry phases (4 atoms): 23 s on 8 vCPUs (AMD EPYC).", "r²SCAN single points in our DFT code, with a search for lower electronic states, 2 runs (216 atoms): 437 to 3,991 s each on 16 vCPUs (AMD EPYC, Intel Xeon).", "PBEsol relaxation of the unit cell in our DFT code, with starts or steps proposed by the learned potential PET-MAD, and its Berry phases (4 atoms): 19 s on 8 vCPUs (AMD EPYC).", "PBEsol single points in our DFT code, with a search for lower electronic states, 2 runs (216 atoms): 432 to 758 s each on 16 vCPUs (AMD EPYC, Intel Xeon).", "LDA relaxation of the unit cell in our DFT code, with starts or steps proposed by the learned potential PET-MAD, and its Berry phases (4 atoms): 22 s on 8 vCPUs (AMD EPYC).", "LDA single points in our DFT code, with a search for lower electronic states, 2 runs (216 atoms): 385 to 798 s each on 16 vCPUs (AMD EPYC).", "HSE06 relaxation of the unit cell in our DFT code, with starts or steps proposed by the learned potential PET-MAD (4 atoms): 25 s on 8 vCPUs (AMD EPYC).", "HSE06 single points in our DFT code, with a search for lower electronic states (216 atoms): 5,694 s on 32 vCPUs (AMD EPYC).", "HSE06 single points in our DFT code, with a search for lower electronic states (216 atoms): 401 s on one H100."]}